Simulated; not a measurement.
{"formula": "Mg3Al2Si3O12", "space_group": "Ia-3d", "property": "Bader charges", "method": {"name": "r²SCAN, with Bader's analysis of the density", "program": "our DFT code", "known_error": "In our tests on over 100 crystals, our DFT code's and VASP's mean charges of an element differed by 0.01 e in the median, and by about 0.3 e at most, in perchlorates, where our DFT code's match a calculation with all the electrons."}, "notes": ["A Bader charge is not an oxidation state: in a salt it's usually smaller, and in an alloy it also counts how the atoms share the space.", "Our own script averages the atoms' charges, and gives any maximum of the density on a bond between two like atoms of a non-metal or metalloid to those atoms.", "The remaining notes are on the crystal's structure and ground state.", "The gap in r²SCAN is typically 20 to 30% too narrow, by our tests."], "values": {"mean_charges_e": {"Mg": 1.79, "Al": 2.61, "Si": 3.31, "O": -1.71}, "mean_basin_volumes_Å3": {"Mg": 5.0, "Al": 3.1, "Si": 2.8, "O": 13.2}}, "structure": {"cell": {"a": 11.449}, "sites": [["Mg", "24c", 0.125, 0, 0.25], ["Al", "16a", 0, 0, 0], ["Si", "24d", 0.375, 0, 0.25], ["O", "96h", 0.033, 0.5506, 0.3467]], "relaxed_in": "r²SCAN", "starting_structure": "a measured one from the Crystallography Open Database"}, "ground_state": {"method": "r²SCAN", "program": "our DFT code", "energy_above_hull_meV_per_atom": 17, "magnetic_order": "none"}, "run_times": {"this_property": ["Our DFT code, r²SCAN single point with Bader charges (80 atoms, 4×4×4 k-mesh): 29 s on 16 vCPUs (AMD EPYC)."]}}